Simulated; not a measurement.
{"formula": "InPSe3S", "space_group": "P1", "property": "Raman spectrum", "method": {"name": "harmonic modes at Γ, from force constants by displacements in r²SCAN+rVV10, and Born charges and Raman tensors by perturbation theory in r²SCAN, with Placzek's formula for a powder's areas at 532 nm and 300 K, off resonance", "program": "The DFT code, with our own scripts for the modes, their symmetries and their areas", "known_error": "In our tests on 40 insulators, half of 110 measured Raman lines were met within 1.4%, and nine in ten within 7%; the line of largest area was the one that is measured strongest in 8 of 10 crystals (whose spectra we took from memory), and no efficiency was set against a measured one."}, "notes": ["Strongest means of largest area. Widths aren't calculated, and a narrow line may stand taller.", "Only a few kinds of bond are examined in naming a mode's motion, so it may also stretch others.", "Stability away from Γ wasn't calculated.", "The remaining notes are on the crystal's structure and ground state.", "The gap in r²SCAN+rVV10 is typically 20 to 30% too narrow, by our tests."], "caution": "Some of these results are doubtful; see the notes after them.", "values": {"lines_allowed_by_symmetry": 15, "strongest_line_cm-1": 170, "strongest_line_percent_of_area": 27, "strongest_line_efficiency_1e-9_per_cm_per_sr": 3600, "total_efficiency_1e-9_per_cm_per_sr": 13000, "lines": [{"frequency_cm-1": 55, "symmetry": "A", "area_percent_of_strongest": 52, "kinetic_energy_and_motion": "Se 83%; turns PSe₃S groups"}, {"frequency_cm-1": 66, "symmetry": "A", "area_percent_of_strongest": 37, "kinetic_energy_and_motion": "Se 69%, S 16%; turns PSe₃S groups"}, {"frequency_cm-1": 88, "symmetry": "A", "area_percent_of_strongest": 30, "kinetic_energy_and_motion": "Se 61%, In 39%"}, {"frequency_cm-1": 108, "symmetry": "A", "area_percent_of_strongest": 31, "kinetic_energy_and_motion": "Se 47%, S 29%, In 20%"}, {"frequency_cm-1": 124, "symmetry": "A", "area_percent_of_strongest": 13, "kinetic_energy_and_motion": "Se 56%, In 32%"}, {"frequency_cm-1": 144, "symmetry": "A", "area_percent_of_strongest": 14, "kinetic_energy_and_motion": "S 37%, Se 29%, In 24%; bends PSe₃S groups"}, {"frequency_cm-1": 170, "symmetry": "A", "area_percent_of_strongest": 100, "kinetic_energy_and_motion": "Se 87%"}, {"frequency_cm-1": 184, "symmetry": "A", "area_percent_of_strongest": 28, "kinetic_energy_and_motion": "Se 65%, S 23%; bends PSe₃S groups"}, {"frequency_cm-1": 207, "symmetry": "A", "area_percent_of_strongest": 5, "kinetic_energy_and_motion": "Se 77%, In 20%; bends PSe₃S groups"}, {"frequency_cm-1": 220, "symmetry": "A", "area_percent_of_strongest": 5, "kinetic_energy_and_motion": "Se 65%, In 32%; stretches In–Se"}, {"frequency_cm-1": 265, "symmetry": "A", "area_percent_of_strongest": 39, "kinetic_energy_and_motion": "Se 44%, S 40%; stretches P–Se symmetrically"}, {"frequency_cm-1": 295, "symmetry": "A", "area_percent_of_strongest": 3, "kinetic_energy_and_motion": "S 76%; bends PSe₃S groups"}, {"frequency_cm-1": 410, "symmetry": "A", "area_percent_of_strongest": "<1", "kinetic_energy_and_motion": "P 82%, Se 16%; stretches P–Se antisymmetrically"}, {"frequency_cm-1": 433, "symmetry": "A", "area_percent_of_strongest": 3, "kinetic_energy_and_motion": "P 82%, Se 17%; stretches P–Se antisymmetrically"}, {"frequency_cm-1": 517, "symmetry": "A", "area_percent_of_strongest": 3, "kinetic_energy_and_motion": "P 59%, S 40%; stretches P–S"}], "optical_modes_by_where_symmetry_allows_them": {"Raman and infrared": "15A"}, "mean_electronic_permittivity": 6.32}, "structure": {"cell": {"a": 5.828, "b": 5.89, "c": 6.224, "alpha": 118.25, "beta": 117.39, "gamma": 89.58}, "sites": [["In", "1a", 0, 0, 0], ["P", "1a", 0.7572, 0.2538, 0.4947], ["Se", "1a", 0.1302, 0.1786, 0.7487], ["Se", "1a", 0.4392, 0.8795, 0.2517], ["Se", "1a", 0.622, 0.5721, 0.7438], ["S", "1a", 0.8335, 0.3656, 0.2634]], "relaxed_in": "r²SCAN+rVV10", "starting_structure": "a calculated one from the Open Quantum Materials Database"}, "ground_state": {"method": "r²SCAN+rVV10", "program": "dft", "energy_above_hull_meV_per_atom": 23, "magnetic_order": "none"}, "notes_on_the_results": {"notes": ["In the vibration at 170 cm⁻¹, with the largest move of an atom taken as 0.1 Å, the first-order changes of length include 0.00 to +0.03 Å for P–Se (2.21 to 2.22 Å long), +0.03 Å for In–S (2.52 Å long) and +0.05 to +0.08 Å for In–Se (2.61 to 2.62 Å long).", "For the three strongest lines, the sites with at least 15% of the kinetic energy are: Se3 (38%) and Se1 (35%) in the A line at 170 cm⁻¹; Se3 (38%) and Se1 (37%) in the A line at 55 cm⁻¹; S (40%), Se1 (20%) and Se2 (18%) in the A line at 265 cm⁻¹. An element's sites are numbered in the structure's order.", "With a least direct gap of only 2.31 eV in r²SCAN+rVV10, the Raman strengths are rough, and in our test a gap of 1.2 eV gave ZnO the wrong strongest line. They grow fast as a gap narrows, so any error in the gap shows in them, and a laser of 2.33 eV that is near the real gap, or above it, gives other strengths, by resonance.", "Polar modes are given at their transverse frequencies, with only the Raman area that is scattered within about 15 cm⁻¹ of those. Their longitudinal and oblique waves scatter at other frequencies, up to 537 cm⁻¹, and are left out of the lines, the total and the shares."]}, "run_times": {"this_property": ["r²SCAN+rVV10 finite-difference Γ-point phonons with their ground state (6 atoms, 5×5×5 k-mesh): 2.7 min on 16 vCPUs (Intel Xeon).", "r²SCAN DFPT permittivity and Born charges with their ground state (6 atoms, 5×5×5 k-mesh, further k-points of its own for the field's response): 21 s on 16 vCPUs (AMD EPYC).", "r²SCAN DFPT Raman tensors and χ⁽²⁾ with their ground state (6 atoms, 4×4×4 k-mesh, 180-point k-mesh for the density and further k-points of its own for the field's response): 3.4 min on 16 vCPUs (Intel Xeon).", "Together these used 1.7 vCPU-hours."]}}